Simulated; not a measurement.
{"formula": "Ge4SeS3", "space_group": "P-1", "property": "a dopant's or impurity's charge states, levels and formation energy", "of": {"defect": "La on Ge's site", "site": ["Ge", "2i", 0.3783, 0.2491, 0.8775]}, "series": ["Guests on Ge's site in Ge4SeS3 (P-1)", "La on Ge's site in different crystals"], "results": {"r²SCAN+rVV10": {"method": {"name": "r²SCAN+rVV10 supercell at one k-point, searched from several starting structures in PBEsol, corrected for its size, and set against HSE06's band edges, with the energies of the states that are stable or nearly so from a larger supercell of 144 atoms at four k-points", "program": "VASP 6.6.1 for the supercells and the alignment of the band edges, and our DFT code for the host's permittivities, gap in HSE06 and competing phases, with our own scripts for the search, the relaxations and the size correction", "known_error": "As it's run here, 16 levels of single donors were 0.12 eV from measured ones on average, or 39% of their mean depth. It gave no value for 4 more, which may be the harder ones. The tests of the method as it's run here weren't blind: the calculation, and our rules for which values count, were refined after results on those cases had been seen, though nothing was fitted to them. With earlier builds and no larger supercell, a blind test missed our pass mark on 20 donors, whose depths were 0.15 eV from measured ones on average (75% of the mean depth). Formation energies were checked only for 8 interstitial 3d metals in Si, and were 0.43 eV (16%) from measured ones on average, and mostly too low.", "formation_energies": "They are VASP's, all raised by 0.01 eV, which is our DFT code's difference from it on single points at a charge of +1, each with its own elements. That is because VASP's PAW files here are lighter."}, "values": {"host_band_gap_in_HSE06_eV": 1.62, "stable_charges": [1, 0], "further_charges_may_be_stable": true, "transition_levels": [{"charges": "+1/0", "rests_on": "a hydrogen-like model with r²SCAN's band mass", "above_valence_band_eV": 1.59, "below_conduction_band_eV": 0.03, "kind": "shallow donor"}], "formation_energy_with_fermi_level_at_valence_band_top_eV": {"+1": 0.4, "0": 1.99}, "formation_energy_with_fermi_level_in_mid_gap_eV": 1.21, "growth_for_these_energies": {"favours_the_defect": "most", "chemical_potentials_from_elements_at_0_K_eV": {"La": -5.67, "Ge": 0.0}, "in_equilibrium_with": ["the phases into which the crystal would decompose, in its place", "elemental Ge", "solid GeS₂ from the Materials Project", "solid La₄Ge₃S₁₂ from the Materials Project"]}}, "bader_charges": {"method": "Bader's partition of r²SCAN+rVV10's density in our DFT code, on VASP's structures and spins, in units of e. They are usually much smaller than formal charges.", "by_the_cell's_charge": {"+1": {"guest": 1.86, "atom_that_it_replaces": 0.86, "nearest_neighbours": [{"element": "Ge", "count": 2, "mean_charge": 0.74, "in_the_perfect_crystal": 0.83}, {"element": "S", "count": 7, "mean_charge": -0.93, "in_the_perfect_crystal": -0.86}]}}}, "second_code": {"method": "Our DFT code repeated the stable states in r²SCAN+rVV10 as single points on VASP's structures and spins, with its own PAW files and its own energies of the elements. It then searched each for a lower electronic state, with the spin free and the atoms held. The structures, the band edges, any change in a larger supercell and any hydrogen-like estimate are taken from the first calculation, so those aren't checked.", "formation_energy_from_the_elements_in_mid_gap": {"VASP_eV": -4.46, "dft_eV": -4.46, "difference_as_percent": 0.1}, "search_by_charge": {"+1": "It found no state more than 0.05 eV lower."}}}, "HSE06": {"method": {"name": "HSE06 supercell at one k-point, with the atoms relaxed from where r²SCAN+rVV10 left them after a search in PBEsol, and corrected for its size, with r²SCAN+rVV10's changes of energy in a larger supercell of 144 atoms at four k-points", "program": "Our DFT code, after the semilocal runs in VASP 6.6.1, with our own scripts for the search, the relaxations and the size correction", "known_error": "As it's run here, 19 levels of single donors were 0.10 eV from measured ones on average, or 32% of their mean depth. It gave no value for 1 more, which may be the harder ones. The tests of the method as it's run here weren't blind: the calculation, and our rules for which values count, were refined after results on those cases had been seen, though nothing was fitted to them. With an earlier build of VASP, no larger supercell and the atoms held, a blind test missed our pass mark on 20 donors, whose depths were 0.13 eV from measured ones on average (59% of the mean depth)."}, "values": {"host_band_gap_eV": 1.64, "stable_charges": [1, 0], "further_charges_may_be_stable": true, "transition_levels": [{"charges": "+1/0", "rests_on": "a hydrogen-like model with r²SCAN's band mass", "above_valence_band_eV": 1.61, "below_conduction_band_eV": 0.03, "kind": "shallow donor"}]}}, "DD-RSH-CAM": {"method": {"name": "DD-RSH-CAM supercell at one k-point, with the atoms relaxed from where r²SCAN+rVV10 left them after a search in PBEsol, and corrected for its size, with r²SCAN+rVV10's changes of energy in a larger supercell of 144 atoms at four k-points", "program": "Our DFT code, after the semilocal runs in VASP 6.6.1, with our own scripts for the search, the relaxations and the size correction", "known_error": "As it's run here, 20 levels of single donors were 0.15 eV from measured ones on average, or 50% of their mean depth, and mostly too deep. The tests of the method as it's run here weren't blind: the calculation, and our rules for which values count, were refined after results on those cases had been seen, though nothing was fitted to them. With an earlier build of VASP, no larger supercell and the atoms held, a blind test missed our pass mark on 17 donors, whose depths were 0.19 eV from measured ones on average (79% of the mean depth)."}, "values": {"host_band_gap_eV": 1.57, "stable_charges": [1, 0], "further_charges_may_be_stable": true, "transition_levels": [{"charges": "+1/0", "rests_on": "a hydrogen-like model with r²SCAN's band mass", "above_valence_band_eV": 1.54, "below_conduction_band_eV": 0.03, "kind": "shallow donor"}]}}}, "agreement": "The functionals r²SCAN+rVV10, HSE06 and DD-RSH-CAM agree that this defect can turn positive (a donor level), and that it is stable at a charge of +1 and 0. A level counts here however deep it is, and needn't dope the crystal. Further charges may be stable in each. The one level that can be compared is (+1/0): r²SCAN+rVV10, HSE06 and DD-RSH-CAM make it shallow by the same hydrogen-like model, and differ by under 1% of the gap. These results aren't independent: the hybrids start from r²SCAN+rVV10's structures and spins, or from each other's, and try no other charge, and r²SCAN+rVV10 takes HSE06's band edges.", "formation_energy_from_the_elements_in_mid_gap": {"about": "The guest comes from its element at 0 K, and any atom that it replaces returns to its own, so no compound limits their chemical potentials. The Fermi level is in the middle of HSE06's gap, and each method has its own lowest charge there. The elements have r²SCAN's structures and magnetic orders in each method, but for weak moments and moves worth under 0.05 eV, and any change that r²SCAN found in a larger supercell is added in each. Unless it's noted otherwise, the r²SCAN and rev-vdW-DF2 values are VASP's, shifted by our DFT code's difference from it on single points in r²SCAN. The HSE06 value comes from the same code and supercells as its levels, with no dispersion forces. The rev-vdW-DF2 value comes from single points in VASP on r²SCAN's structures and spins, at each charge within 0.5 eV of the lowest in r²SCAN. HSE06's and rev-vdW-DF2's formation energies haven't been checked against measurements. HSE06's value rests on elemental La, and a hybrid is poorly suited to a metal with partly filled d bands.", "r²SCAN+rVV10": {"program": "VASP, shifted towards our DFT code", "charge": 1, "energy_eV": -4.46}, "HSE06": {"program": "our DFT code", "charge": 1, "energy_eV": -4.35, "by_charge_with_fermi_level_at_valence_band_top_eV": {"+1": -5.17}}, "rev-vdW-DF2": {"program": "VASP, shifted towards our DFT code", "charge": 1, "energy_eV": -3.76}, "agreement": {"on_the_sign": "they agree", "spread_eV": 0.7, "spread_as_percent_of_the_mean_size": 17}}, "explaining_quantities": {"about": "These are for the first supercell, and the charges that came out stable, except those whose energy is only an estimate. Each functional relaxes from the last one's structure, and stops once it's predicted to gain under 8 meV more (16 in r²SCAN, after its first step), so distances may be a few hundredths of an Å off its own minimum, or still the last one's. One k-point can split bonds that should be equal, by as much as 6% for a soft centre in a narrow gap, and so a splitting of that size doesn't show a real distortion. A guest's move off its site may be false too. Orbitals are Kohn–Sham ones at the supercell's one k-point, which misses the band edges, and count from that functional's own valence-band top with no correction for the cell's charge, so they aren't transition levels. The nearest atoms needn't all be bonded.", "host_band_edges_on_r²SCAN+rVV10's_structure_with_the_mean_potentials_aligned": {"r²SCAN+rVV10": {"valence_band_top_eV": 0.0, "conduction_band_bottom_eV": 1.24}, "HSE06": {"valence_band_top_eV": -0.19, "conduction_band_bottom_eV": 1.43}}, "host_static_permittivity_in_r²SCAN_principal_values": [16.8, 17.2, 20.9], "r²SCAN+rVV10": {"moments_and_shares": "within VASP's atomic spheres", "nearest_atoms_of_the_replaced_atom_Å": {"S": [2.44, 2.44, 2.45]}, "by_charge": {"+1": {"nearest_atoms_Å": {"S": [2.9, 2.92, 2.93, 3.06, 3.06, 3.13, 3.39], "Ge": [3.11, 3.12]}, "guest_off_its_site_Å": 0.59, "largest_move_of_a_host_atom_Å": 0.21, "the_cell's_moment_μB": 0, "highest_filled_orbital": {"eV": -0.26, "percent_on_the_guest": 0}, "lowest_empty_orbital": {"eV": 1.31, "percent_on_the_guest": 4}}}}, "HSE06": {"moments_and_shares": "Hirshfeld's and Voronoi's, in our DFT code", "nearest_atoms_of_the_replaced_atom_Å": {"S": [2.43, 2.44, 2.44]}, "by_charge": {"+1": {"nearest_atoms_Å": {"S": [2.85, 2.9, 2.91, 3.04, 3.05, 3.16, 3.43], "Ge": [3.16, 3.17]}, "guest_off_its_site_Å": 0.56, "largest_move_of_a_host_atom_Å": 0.21, "the_cell's_moment_μB": 0, "highest_filled_orbital": {"eV": -0.27, "percent_on_the_guest": 0}, "lowest_empty_orbital": {"eV": 1.7, "percent_on_the_guest": 2}}}}, "DD-RSH-CAM": {"moments_and_shares": "Hirshfeld's and Voronoi's, in our DFT code", "nearest_atoms_of_the_replaced_atom_Å": {"S": [2.44, 2.44, 2.45]}, "by_charge": {"+1": {"nearest_atoms_Å": {"S": [2.86, 2.91, 2.91, 3.04, 3.05, 3.16, 3.43], "Ge": [3.16, 3.17]}, "guest_off_its_site_Å": 0.56, "largest_move_of_a_host_atom_Å": 0.22, "the_cell's_moment_μB": 0, "highest_filled_orbital": {"eV": -0.26, "percent_on_the_guest": 0}, "lowest_empty_orbital": {"eV": 1.65, "percent_on_the_guest": 2}}}}}, "structure": {"host": {"relaxed_in": "r²SCAN+rVV10", "relaxed_by": "our DFT code", "cell": {"a": 5.773, "b": 5.773, "c": 11.269, "alpha": 101.96, "beta": 101.63, "gamma": 101.46}, "sites": [["Ge", "2i", 0.1141, 0.2519, 0.1172], ["Ge", "2i", 0.2436, 0.6238, 0.6297], ["Ge", "2i", 0.2426, 0.8629, 0.371], ["Ge", "2i", 0.3783, 0.2491, 0.8775], ["Se", "2i", 0.299, 0.2985, 0.3499], ["S", "2i", 0.1939, 0.2135, 0.657], ["S", "2i", 0.2077, 0.6946, 0.1495], ["S", "2i", 0.2966, 0.8087, 0.8512]], "starting_structure": "an ordered model of a disordered alloy, made by putting other elements into a structure from the Materials Project or the Crystallography Open Database and relaxing it with the learned potential PET-OMat"}, "defect_in_r²SCAN+rVV10": {"supercell_vectors_Å": [[2.353, -11.303, 0.0], [-11.546, -0.059, -0.001], [-3.515, 2.827, -10.665]], "the_16_nearest_atoms_from_the_guest_by_charge_Å": {"+1": [["S", -0.15, 0.11, -2.89], ["S", 2.84, 0.23, -0.65], ["S", 0.44, -2.83, -0.64], ["S", -0.68, 2.89, -0.74], ["S", -2.95, 0.11, -0.77], ["Ge", 0.64, 1.94, 2.35], ["Ge", -1.83, -1.02, 2.31], ["S", 1.57, -1.31, 2.38], ["S", -1.78, 1.43, 2.5], ["Ge", -1.92, -3.21, -0.37], ["Ge", 2.75, 2.61, -0.38], ["Ge", -3.08, 2.54, -0.42], ["Ge", -0.27, 2.5, -3.17], ["Ge", -2.51, -0.26, -3.19], ["Ge", 3.22, -0.16, -3.01], ["Ge", 0.84, -3.13, -3.0]]}}}, "notes": {"on all the methods": ["Charges from +1 to −1 were calculated, in a supercell of 64 atoms whose images lie 11.5 Å apart. There, at one mean-value k-point, away from Γ, VASP relaxed 37 defect structures with PBEsol, and then, with r²SCAN+rVV10, the best at each charge that the defect held. A relaxation stops, often at its first step in the second functional, once it is predicted to gain under 4 meV more in the first or 8 meV in the second (16 after its first step), and that gain is counted. One that runs out of steps may have up to 50 meV left. The size correction (after Kumagai and Oba) uses a static permittivity of 17 to 21 by axis. Of the structures in PBEsol, 4 began from random distortions on the reported site, at a charge of +1. Where PBEsol left other forms near the best there, the lowest few were relaxed in r²SCAN+rVV10 too. That stage found no clearly lower state that is counted. Each of three sites of Ge had its own search through the charges. The numbers here are for the site Ge4, on which the defect costs least in r²SCAN+rVV10, to within 0.05 eV, at a charge of +1. Of the four sites that Ge has, only three were calculated.", "The levels on the other sites are only for information, and are from r²SCAN+rVV10's energies in the first supercell, counted from HSE06's valence-band top. On Ge1 it costs 0.06 eV more in mid-gap, and has (+1/0) shallow, about 0.031 eV from the conduction-band bottom by a hydrogen-like model. On Ge3 it costs 0.10 eV more in mid-gap, and has (+1/0) shallow, about 0.031 eV from the conduction-band bottom by a hydrogen-like model.", "Only the nearest neighbours are listed, so longer bonds may be left out.", "An element's sites are numbered in the order in which the structure lists them.", "Every value leaves out spin–orbit coupling, which in r²SCAN+rVV10 hardly changes the host's gap.", "The host was relaxed with its symmetry kept. On a coarser k-mesh that both codes took, VASP's gap with the supercell's PAW files differs from our DFT code's in HSE06 by +0.005 eV (+0.3%), and in DD-RSH-CAM by +0.045 eV (+2.9%). The conduction-band bottom is set by our DFT code's gap, so depths below it from VASP's cells would change by as much against VASP's own.", "DD-RSH-CAM's share of exact exchange comes from the electronic permittivity in r²SCAN, and wasn't made self-consistent. Fitted to the screening in the random-phase approximation on r²SCAN's bands, its inverse range is 1.26 Å⁻¹.", "The search can still miss a lower structure. In 91 settled defects of a random sample, twelve further random starting structures at each charge that they held lowered the least energy at some Fermi level by over 0.1 eV in 11, in r²SCAN's first supercell. The median of those falls was 0.4 eV (17% of the gap), and the largest 1.9 eV. Counting unstable charges too, 27 of 424 states fell by over 0.1 eV. This record's values include no such further random structures.", "To scale any error here, 0.1 eV is 6.2% of this crystal's gap in HSE06. The tests and other runs of ours that the methods' notes cite mostly used earlier builds of the programs."], "on r²SCAN+rVV10": ["Aligned by the mean electrostatic potential, HSE06's valence-band top lies 0.19 eV below r²SCAN+rVV10's, and its conduction-band bottom 0.19 eV above r²SCAN+rVV10's, whose gap is 1.24 eV with the supercell's settings. Unless it is said below, a deep level stays put while those edges move, so its depth changes by that edge's shift.", "With r²SCAN+rVV10, VASP also relaxed the states that are stable or nearly so in a larger supercell, of 144 atoms whose images lie 15.3 Å apart, and corrected them likewise. That changed their energies by +0.03 eV at +1. In that cell they and the perfect crystal were last relaxed with four k-points in place of one, which by itself changed their energies by up to 0.03 eV. The results include those changes, while the structures are the first cell's. Any other charge takes the change of the nearest one that was repeated. Counting from the valence-band top, the first cell alone gave (+1/0) shallow, about 0.031 eV from the conduction-band bottom by a hydrogen-like model.", "The level (+1/0) is shallow: no deeper state of its electron was found by a search that began in PBEsol, and a hydrogen-like model with a calculated band mass of 0.75 free-electron masses binds it by roughly 0.031 eV.", "At a charge of +1, it has 7 S at 2.90 to 3.39 Å and 2 Ge at 3.11 Å, where Ge had 3 S at 2.44 Å, and lies 0.6 Å off the site.", "These energies put the crystal 27 meV per atom above its competing phases of other formulas, which is within the functional's error, so it is taken as level with them, which narrows the chemical potentials' range or fixes them.", "Where La has a partly filled d or f shell, its levels are less sure, since r²SCAN misplaces such a shell. At a charge of −1 the extra electrons spread widely from each of the search's usual starting structures that settled in PBEsol, whose conduction band lies too low. So four distorted starting structures were relaxed again at a k-point where that band lies 0.52 eV higher. None gave a settled structure with those electrons localised in the gap. A DX centre isn't ruled out.", "The supercell's shape and volume were held, and the strain around this La reaches its images, so the formation energies may be too high or too low.", "The chemical potentials rest on energies at 0 K in r²SCAN+rVV10, by our DFT code, of the elements, the host and any competing phases, each relaxed within its symmetry and searched for lower magnetic states in small cells. Those phases were picked from lists of known and predicted crystals by earlier calculations and learned potentials' estimates, so one may have been missed. Unmeasured cells that seem to be only the host with a little of the guest weren't counted."], "on HSE06": ["Our DFT code then relaxed the perfect cell and two of the defect's structures in HSE06, on the same lattice but without dispersion forces. The perfect cell's atoms moved by up to 0.02 Å, which gained 0.02 eV, and the defect's structures were given the same moves beforehand. The valence-band top and the gap of 1.64 eV are HSE06's by our DFT code for the crystal's own cell, whose atoms were relaxed likewise, but on a k-mesh and with its symmetry kept. That widened the gap by 0.02 eV.", "At each structure's end our DFT code searched for a lower electronic state, with the net spin free. The atoms were held in that search, so it can miss a state that is lower only once they have moved. For the states that count it found none more than 0.03 eV lower.", "With r²SCAN+rVV10, VASP also relaxed the states that are stable or nearly so in a larger supercell, of 144 atoms whose images lie 15.3 Å apart, and corrected them likewise. That changed their energies by +0.03 eV at +1. In that cell they and the perfect crystal were last relaxed with four k-points in place of one, which by itself changed their energies by up to 0.03 eV. HSE06 wasn't run in that cell, and its energies at those charges are given the same changes. Any other charge takes the change of the nearest one that was repeated.", "As the Fermi level rises through the gap, the defect's charge goes from +1 to 0. (+1/0) is shallow: no deeper state of its electron was found, and a hydrogen-like model with a calculated band mass of 0.75 free-electron masses binds it by roughly 0.031 eV. No negative state was found to be stable in the gap.", "Counting from the valence-band top, the study from r²SCAN+rVV10's energies, in HSE06's gap of 1.62 eV on r²SCAN's structure, has (+1/0) shallow, about 0.031 eV from the conduction-band bottom by a hydrogen-like model.", "At a charge of +1, it has 7 S at 2.85 to 3.43 Å and 2 Ge at 3.16 Å, where Ge had 3 S at 2.43 Å, and lies 0.6 Å off the site.", "In HSE06 some of the charge is in a band at a charge of 0, so that state is left out.", "The defect's own relaxation in HSE06 gained 0.02 eV at +1.", "Where La has a partly filled d or f shell, its levels are less sure, since its starting structures and spins come from semilocal functionals, and a hybrid too can misplace such a shell. At a charge of −1 the extra electrons spread widely from each of the search's usual starting structures that settled in PBEsol, whose conduction band lies too low. So four distorted starting structures were relaxed again at a k-point where that band lies 0.52 eV higher. None gave a settled structure with those electrons localised in the gap. A DX centre isn't ruled out.", "These further numbers aren't settled. A state at a charge of 0 isn't counted, since some of the charge is in a band. If it is counted, then by HSE06's own states, at +1 and 0, (+1/0) lies 0.14 eV below the conduction-band bottom. The energy of so spread an electron depends on the cell. At its one k-point, the perfect crystal's lowest empty level lies 0.12 eV above the conduction-band bottom, and the electron gains up to 0.09 eV by exchange with itself.", "A shallow level's depth isn't the hybrid's own, since the model takes the mass and permittivity that the study in r²SCAN used."], "on DD-RSH-CAM": ["Our DFT code then relaxed the perfect cell and two of the defect's structures in DD-RSH-CAM, on the same lattice but without dispersion forces. The perfect cell's atoms moved by up to 0.01 Å, which gained 0.01 eV, and the defect's structures were given the same moves beforehand. The valence-band top and the gap of 1.57 eV are DD-RSH-CAM's by our DFT code for the crystal's own cell, whose atoms were relaxed likewise, but on a k-mesh and with its symmetry kept. That widened the gap by 0.01 eV. DD-RSH-CAM's share of exact exchange falls from 100% at short range to 9% at long range, which is the inverse of the crystal's electronic permittivity, and is half way between at 0.4 Å.", "At each structure's end our DFT code searched for a lower electronic state, with the net spin free. The atoms were held in that search, so it can miss a state that is lower only once they have moved. For the states that count it found none more than 0.03 eV lower.", "With r²SCAN+rVV10, VASP also relaxed the states that are stable or nearly so in a larger supercell, of 144 atoms whose images lie 15.3 Å apart, and corrected them likewise. That changed their energies by +0.03 eV at +1. In that cell they and the perfect crystal were last relaxed with four k-points in place of one, which by itself changed their energies by up to 0.03 eV. DD-RSH-CAM wasn't run in that cell, and its energies at those charges are given the same changes. Any other charge takes the change of the nearest one that was repeated.", "As the Fermi level rises through the gap, the defect's charge goes from +1 to 0. (+1/0) is shallow: no deeper state of its electron was found, and a hydrogen-like model with a calculated band mass of 0.75 free-electron masses binds it by roughly 0.031 eV. No negative state was found to be stable in the gap.", "Counting from the valence-band top, the study from r²SCAN+rVV10's energies, in HSE06's gap of 1.6 eV, has (+1/0) shallow, about 0.031 eV from the conduction-band bottom by a hydrogen-like model.", "At a charge of +1, it has 7 S at 2.86 to 3.43 Å and 2 Ge at 3.17 Å, where Ge had 3 S at 2.44 Å, and lies 0.6 Å off the site.", "In DD-RSH-CAM some of the charge is in a band at a charge of 0, so that state is left out.", "The defect's own relaxation in DD-RSH-CAM gained 0.03 eV at +1.", "Where La has a partly filled d or f shell, its levels are less sure, since its starting structures and spins come from semilocal functionals, and a hybrid too can misplace such a shell. At a charge of −1 the extra electrons spread widely from each of the search's usual starting structures that settled in PBEsol, whose conduction band lies too low. So four distorted starting structures were relaxed again at a k-point where that band lies 0.52 eV higher. None gave a settled structure with those electrons localised in the gap. A DX centre isn't ruled out.", "These further numbers aren't settled. A state at a charge of 0 isn't counted, since some of the charge is in a band. If it is counted, then by DD-RSH-CAM's own states, at +1 and 0, (+1/0) lies 0.18 eV below the conduction-band bottom. The energy of so spread an electron depends on the cell. At its one k-point, the perfect crystal's lowest empty level lies 0.13 eV above the conduction-band bottom, and the electron gains up to 0.15 eV by exchange with itself.", "A shallow level's depth isn't the hybrid's own, since the model takes the mass and permittivity that the study in r²SCAN used."]}, "run_times": ["HSE06 single point, with a search for lower states, in our DFT code (64 atoms): 176 s on 8 vCPUs (AMD EPYC).", "HSE06 relaxation, with a search for lower states, in our DFT code, 3 runs (64 atoms): 109 to 407 s each on 8 vCPUs (AMD EPYC).", "HSE06 band edges of the host in our DFT code, 2 runs (16 atoms): 18 to 26 s each on 16 vCPUs (AMD EPYC).", "HSE06 relaxation of the host's own cell in our DFT code (16 atoms): 64 s on 8 vCPUs (Intel Xeon).", "DD-RSH-CAM single point, with a search for lower states, in our DFT code (64 atoms): 337 s on 8 vCPUs (AMD EPYC).", "DD-RSH-CAM relaxation, with a search for lower states, in our DFT code, 3 runs (64 atoms): 144 to 1,196 s each on 8 vCPUs (AMD EPYC, Intel Xeon).", "DD-RSH-CAM band edges of the host in our DFT code, 2 runs (16 atoms): 22 to 32 s each on 16 vCPUs (AMD EPYC).", "DD-RSH-CAM relaxation of the host's own cell in our DFT code (16 atoms): 215 s on 8 vCPUs (Intel Xeon).", "HSE06 single point of a reference in our DFT code, 2 runs (2 to 4 atoms): 16 to 62 s each on 8 vCPUs (AMD EPYC).", "r²SCAN+rVV10 single point, with a search for lower states, in our DFT code, 2 runs (64 atoms): 50 to 96 s each on 8 vCPUs (AMD EPYC).", "r²SCAN+rVV10 single point of a reference in our DFT code, 2 runs (2 to 4 atoms): 3 to 6 s each on 8 vCPUs (AMD EPYC)."]}